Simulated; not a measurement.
{"formula": "NaFeCoAs2", "space_group": "I-4m2", "property": "magnetic ground state among collinear orders", "method": {"name": "r²SCAN", "program": "dft", "known_error": "On metals of V to Ni other than oxides and halides in our tests, it told rightly whether a magnet has a net moment or is an antiferromagnet in 82 of 96, made strong magnets' net moments 14% too large on average, and gave moments to 13 of 22 that have no magnetic order. Its competing phases and elements may have used any of our builds. Put on one zero, their energies agreed within 0.13 meV per atom in nine of ten, but about one magnetic run in fifty ended in another state."}, "notes": ["The moments are spins alone, and a site's is that within a sphere whose radius is about 0.4 of its atom's shortest bond.", "r²SCAN puts the magnetic metals Cr, Fe and Co too low in energy beside many of their compounds, so one that has been made can seem unstable, most of all where that element is among its competing phases.", "Plain r²SCAN's moments in the antiferromagnetic metals that we tested were about right where the measured ones are large, but 1 to 2 μB too high where those are about 2 μB or less. Plain r²SCAN also gives moments, small or large, to many metals that have no magnetic order."], "caution": "Some of these results are doubtful; see the notes after them.", "values": {"magnetic_order": "antiferromagnetic", "kind_of_order_is_decided_in_this_method": true, "net_moment_μB_per_formula_unit": 0.0, "site_moments_μB": {"Fe": [2.57, -2.57], "Co": [1.59, -1.59]}, "list_of_orders": [{"order": "the ground state's order (spins opposed in half of the Co–Fe pairs at 2.69 Å, all of the Fe–Fe pairs at 3.80 Å and all of the Co–Fe pairs at 6.29 Å)", "energy_meV_per_magnetic_atom": -71}, {"order": "spins opposed in half of the Co–Fe pairs at 2.69 Å, all of the Fe–Fe pairs at 3.80 Å and half of the Co–Fe pairs at 6.29 Å", "energy_meV_per_magnetic_atom": -69}, {"order": "spins opposed in half of the Co–Fe pairs at 2.69 Å, all of the Fe–Fe pairs at 3.80 Å and none of the Co–Fe pairs at 6.29 Å", "energy_meV_per_magnetic_atom": -67}, {"order": "Co opposed to Fe (spins opposed in all of the Co–Fe pairs at 2.69 Å, none of the Fe–Fe pairs at 3.80 Å and all of the Co–Fe pairs at 6.29 Å)", "energy_meV_per_magnetic_atom": 0}]}, "structure": {"cell": {"a": 3.859, "c": 12.286}, "sites": [["Na", "2a", 0, 0, 0], ["Fe", "2c", 0, 0.5, 0.25], ["Co", "2d", 0, 0.5, 0.75], ["As", "4e", 0, 0, 0.3601]], "relaxed_in": "r²SCAN", "starting_structure": "a calculated one from the Alexandria database"}, "ground_state": {"method": "r²SCAN", "program": "dft", "energy_above_hull_meV_per_atom": 64}, "notes_on_the_results": {"notes": ["By their coarse meshes of k-points, the list's energies can be several meV off.", "Spins are opposed in half of the Co–Fe pairs at 2.73 Å and in all of the Co–Co pairs at 3.86 Å.", "This is the lowest state found from 11 collinear starts. The list's distances and energies, per Fe or Co atom, are from rougher runs with fewer k-points, on the structure relaxed from parallel spins. With the two compared states relaxed and with the full k-points, this state lies 78 meV per Fe or Co atom below the state that parallel spins led to. Some spins of a parallel start turned over by themselves, so there is no relaxed parallel state to compare with. The list leaves out further states, from +8.8 up.", "In its magnetic order, a distortion strains the crystal by up to 0.5%, which is averaged out in the structure that is given.", "The ground state's bands, in r²SCAN, touch or overlap only slightly, and that functional can close a real gap."]}}